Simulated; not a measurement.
{"step": "RhHF5* + H* → RhF5* + H2*", "face": "Rh(111)", "about": "Part of a network of reactions for the thermal atomic layer deposition of Rh on itself. The slab was cut from the crystal at rev-vdW-DF2's lattice (a = 3.811 Å), and is 6.6 Å thick, with its lowest 50% of atoms held. In rev-vdW-DF2's tests of this slab with Cl, CO and an adatom, a finer k-mesh than the energies' moved an energy of adsorption by up to 0.01 eV (0.6%), a wider cell (where the site was the same) by 0.04 eV (2.1%), and more held layers by 0.06 eV (3.0%), where the percentages are of those energies' mean size. The clean slab has no moment in rev-vdW-DF2, but r²SCAN+rVV10 has a magnetic state that is 3 meV an atom lower, which isn't used.", "method": "Plane-wave PAW DFT in our DFT code. rev-vdW-DF2 made the structures and vibrations, from starts that learned potentials proposed, and r²SCAN+rVV10, optB88-vdW and RPBE are single points on those structures. optB88-vdW is close kin to rev-vdW-DF2, so their agreement shows little, and RPBE has no dispersion, so it binds large fragments too weakly. A star marks what is adsorbed. Each fragment is alone in its cell on a clean face, where a film that grows is crowded and rough. Energies are electronic, with no zero-point energy unless they say so. The slab is Rh64, with its lowest 32 atoms held, in a cell of 1.01 nm² by 27.5 Å, with a dipole correction. Its k-mesh is 2×2 shifted for structures and 3×3 shifted for energies, which are extrapolated from a Gaussian smearing of 0.2 eV. Each energy had a search for lower electronic states. rev-vdW-DF2's also tested for a magnet, and the other methods have spin only where it found one. Wavenumbers are with the slab held still, so by the reduced mass the stretch of a bond to one of its atoms is too low, by up to about half where that atom is much the lighter. Reactants and products are each at their lowest found, and apart, from runs that aren't among those timed here. For a metal complex that any cycle doses, a whole silane, H2, O2, O3 and N2O, that is only among the forms in which it lands from the gas. Atoms count as bonded within 1.22 times the sum of their covalent radii plus 0.1 Å, and hollows of different stacking aren't told apart.", "search": "The learned potential PET-MAD began 108 scans and 240 guesses with the bonds half made, and refined the lowest. Another learned potential climbed from 32 copies of the lowest tops. DFT tried 2 of the lowest paths, and a lower one may exist. Moves between sites and conformers are taken to be faster than the step. One calculator jumped between all these structures, which is the likely cause of any warning on its trajectory's energy. This is a second and harder search, whose top is given in place of the first one's.", "known_errors": ["Against 15 barriers of small molecules on Ru, Rh, Ir and NiAl, derived from measurements (three are those of functionals that match molecular beams, one of them RPBE), the mean absolute error was 0.41 eV (46% of the mean size) in rev-vdW-DF2, 0.50 (55%) in r²SCAN+rVV10, 0.35 (39%) in optB88-vdW and 0.16 (18%) in RPBE. On average rev-vdW-DF2 put the 7 from the gas 0.56 eV (77%) too low, the 5 splittings on the surface 0.29 eV (31%) too low and the 3 recombinations 0.28 eV (22%) too high. In rev-vdW-DF2, 29 differences between them of over 0.2 eV (0.87 on average) were 58% off, and 86% had the right sign. So rev-vdW-DF2 missed our pass mark (0.2 eV and 25%, with differences under 50% off and 85% right in sign). RPBE met it. Trends between faces are barely tested. No measured case had a halogen, a precursor or a large ligand, or was on Mo or a silicide.", "In all 26 whole reactions that were checked against tabulated enthalpies (of metal halides, carbonyls and RuO₄), all four methods put the way from the gaseous precursor to the film too far uphill, by a mean 1.6 to 1.9 eV a molecule (47% to 57% of the mean size). Their spread doesn't show this error, and how it's shared among the steps is unknown.", "A random 162 steps were searched again on PET-MAD alone, about three times as hard and from another seed. In rev-vdW-DF2 its top was over 0.1 eV lower (about 14% of a typical barrier) in 24, and that much higher in 11. Only 10 of the lower ones were converged saddles that lead to the products, and those were at most 0.5 eV lower.", "As a test of the program alone, VASP made r²SCAN+rVV10 single points on the same structures for 1099 steps of smaller fragments without spin. Its barriers differed from our DFT code's by a mean 0.004 eV (0.6% of their mean size), and by at most 0.03."], "outcome": "On the lowest proposed path DFT couldn't converge this step's saddle, so the barrier is only an estimate, which may be too high or too low. The top is no stationary point: DFT relaxed it with its reacting coordinates held where PET-MAD's path was highest, and with springs on any other bond within the adsorbate that was about to part. Its distances from the slab were held too, as a first relaxation slid away from that point or was otherwise unsound. ", "reaction_energy_eV": {"rev-vdW-DF2": -0.31, "r²SCAN+rVV10": -0.25, "optB88-vdW": -0.35, "RPBE": -0.35, "range": "0.10 eV, 32% of their mean size (0.10 eV without RPBE)", "signs": "agree"}, "in_rev-vdW-DF2": {"apart": {"RhHF5*": "Rh to 2 Rh; F to 1 Rh (×4); H to 3 Rh", "H*": "H to 3 Rh", "RhF5*": "Rh to 2 Rh; F to 1 Rh (×4)", "H2*": "H to 1 Rh (×2)"}, "at_the_top": {"bonds_to_the_slab_Å": {"Rh1–Rh(s)": [2.55, 2.7, 2.94], "F3–Rh(s)": [2.11], "F4–Rh(s)": [2.16], "F5–Rh(s)": [2.09]}, "own_bonds_Å": {"Rh1–F2": 2.03, "Rh1–F3": 1.98, "Rh1–F4": 2.03, "Rh1–F5": 1.99, "Rh1–F6": 1.89, "H7–H8": 0.74}, "bader_charge_e": -1.36, "bader_charges_e": {"Rh1": 1.4, "F2": -0.59, "F3": -0.55, "F4": -0.57, "F5": -0.55, "F6": -0.5, "H7": -0.01, "H8": 0.01}, "work_function_eV": {"clean": 5.43, "with_it": 6.88}, "d_band_centre_of_the_bonded_atoms_when_clean_eV": -1.77, "largest_move_of_a_slab_atom_Å": 0.1, "wavenumbers_cm-1": "422i 414i 52i 46i 55 72 73 95 109 110 161 174 194 212 237 292 304 337 404 407 456 475 597 4392", "structure_Å": "Rh1 0.00 0.00 2.17; F2 -0.47 -1.97 2.03; F3 0.59 1.89 2.15; F4 -1.86 0.82 2.07; F5 1.87 -0.68 2.14; F6 -0.18 -0.13 4.05; H7 4.55 2.60 4.78; H8 4.92 2.81 5.39; Rh(s) 1.89 -0.78 0.05; Rh(s) 0.51 1.62 0.07; Rh(s) -0.93 -0.81 -0.06; Rh(s) -2.23 1.54 0.07"}}, "run_times": ["a search for a fragment's poses with the learned potential PET-MAD (71 atoms): 1,487 s on 16 vCPUs (AMD EPYC).", "a search for a step's saddles with the learned potential PET-MAD (72 atoms): 3,607 s on 16 vCPUs (AMD EPYC).", "rev-vdW-DF2 search for a saddle and its ends in our DFT code, with the learned potential PET-MAD choosing the steps (72 atoms): 5,375 s on 16 vCPUs (AMD EPYC).", "rev-vdW-DF2 relaxation of a slab in our DFT code (64 atoms): 27 s on 16 vCPUs (AMD EPYC).", "rev-vdW-DF2 single point on a slab in our DFT code, with a search for lower electronic states, 3 runs (64 to 72 atoms): 22 to 349 s each on 16 vCPUs (AMD EPYC).", "r²SCAN+rVV10 single point on a slab in our DFT code, with a search for lower electronic states, 2 runs (64 to 72 atoms): 122 to 272 s each on 16 vCPUs (AMD EPYC, Intel Xeon).", "optB88-vdW single point on a slab in our DFT code, with a search for lower electronic states, 2 runs (64 to 72 atoms): 34 to 100 s each on 16 vCPUs (AMD EPYC, Intel Xeon).", "RPBE single point on a slab in our DFT code, with a search for lower electronic states, 2 runs (64 to 72 atoms): 29 to 65 s each on 16 vCPUs (AMD EPYC, Intel Xeon).", "searches for saddles and their ends with a learned potential, and not DFT (72 atoms): 37 s on one shared H100.", "rev-vdW-DF2 relaxation of a held top in our DFT code, with the learned potential PET-MAD choosing the steps (72 atoms): 150 s on 16 vCPUs (Intel Xeon).", "rev-vdW-DF2 force constants of an adsorbate by finite differences in our DFT code, 2 runs (72 atoms): 300 to 952 s each on 16 vCPUs (AMD EPYC, Intel Xeon)."]}